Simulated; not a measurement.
{"formula": "Tl2ThF6", "space_group": "P-62m", "property": "relaxed structure and formation energy", "method": {"name": "r²SCAN", "program": "our DFT code", "known_error": "On oxides and halides in our tests, it missed measured formation enthalpies by 0.07 eV per atom and volumes by 1% on average. Its competing phases and elements may have used any of our builds. Put on one zero, their energies agreed within 0.13 meV per atom in nine of ten, but about one magnetic run in fifty ended in another state."}, "notes": ["A learned potential took the relaxation's first steps, and DFT finished it. No distortion of lower symmetry was looked for, except any that an order of spins or orbitals brings, so the crystal may be unstable against one.", "The values with spin–orbit coupling rest on a further run, with no atom moved. All the others leave it out. In our tests on ThN and ThTe, the coupling raised the formation energy by 0.01 eV per atom in our DFT code, but by 0.06 and 0.03 in VASP.", "The hull is built from a list of measured and predicted phases of these elements, in the same method. Most of those were relaxed by a learned potential and then loosely by DFT, which in a few left the potential's cell as it was.", "In our tests the cohesive energies of Th to Cm missed by up to 1 eV per atom.", "Without spin–orbit coupling, which lowers free atoms of Tl, Pb, Bi and Po, the cohesive energy is too high.", "A label such as F1 counts that element's sites, in the structure's order.", "The formation energy is relative to hcp Tl, fcc Th and F₂ molecules.", "Thorium has no stable isotope, so this crystal is radioactive.", "Without spin–orbit coupling, the gap in r²SCAN of a halide of Tl or Pb is typically about 10% too narrow.", "With spin–orbit coupling a gap in r²SCAN is usually too narrow, so it needn't be nearer the real one than the gap without."], "values": {"formation_energy_eV_per_atom": -3.353, "energy_above_hull_meV_per_atom": 0, "cohesive_energy_eV_per_atom": 5.06, "band_gap_eV": 4.17, "gap_is_direct": true, "least_direct_gap_eV": 4.17, "density_g_per_cm3": 7.98, "volume_Å3_per_atom": 17.45, "magnetic_order": "none", "formation_energy_with_spin_orbit_eV_per_atom": -3.309, "band_gap_with_spin_orbit_eV": 3.99, "least_direct_gap_with_spin_orbit_eV": 3.99, "dimensions_of_bonding": 3, "is_polar": false, "nearest_neighbours_Å": {"Th–F": 2.29, "Tl–F": 2.76}, "neighbours": {"Tl": "9 F (3 at 2.76 and 6 at 2.99 Å)", "Th": "9 F (3 at 2.29 and 6 at 2.44 Å)", "F1": "2 Th at 2.44 Å (104° apart) and 2 Tl at 2.76 Å", "F2": "1 Th at 2.29 Å and 4 Tl at 2.99 Å"}, "shortest_distances_of_other_pairs_Å": {"Tl–Tl": 3.84, "Th–Th": 3.84}, "lowest_mixture_of_other_formulas": [{"formula": "Tl3ThF7", "space_group": "Cmcm", "share_of_atoms": 0.611, "formation_energy_eV_per_atom": -3.091, "structure_is_from": "the Materials Project"}, {"formula": "TlThF5", "space_group": "P2_1/c", "share_of_atoms": 0.389, "formation_energy_eV_per_atom": -3.765, "structure_is_from": "the Materials Project"}], "energy_above_that_mixture_meV_per_atom": 0}, "structure": {"cell": {"a": 6.87, "c": 3.842}, "sites": [["Tl", "2c", "1/3", "2/3", 0], ["Th", "1b", 0, 0, 0.5], ["F", "3f", 0.2197, 0, 0], ["F", "3g", 0.6674, 0, 0.5]], "relaxed_in": "r²SCAN", "before_relaxation": {"source": "a calculated one from the Alexandria database", "space_group": "P-62m", "cell": {"a": 6.979, "c": 3.877}, "sites": [["Tl", "2c", "1/3", "2/3", 0], ["Th", "1b", 0, 0, 0.5], ["F", "3f", 0.2183, 0, 0], ["F", "3g", 0.6712, 0, 0.5]]}}, "notes_on_the_results": {"notes": ["Through its 9 F, Tl shares faces with 5 Tl, edges with 6 Th, and corners with 6 Tl. Through its 9 F, Th shares faces with 2 Th, and edges with 12 Tl.", "An estimate puts this formula's other structure higher. It rests on a stored DFT result in our DFT code's r²SCAN+rVV10, shifted by a fit to the scale of our DFT code's r²SCAN. Only the shift depends on a structure that a learned potential relaxed. The nearest is in space group Cmcm, and is estimated to lie about 25 meV per atom higher.", "The relaxed crystal is itself among the listed phases, one from Alexandria.", "No moments survive from a start with parallel spins.", "The band gap is direct, at A."]}, "run_times": {"relaxation_and_ground_state": ["The learned potential PET-MAD, first guess at the structure, which DFT may not use (9 atoms): 15 s on 4 vCPUs (AMD EPYC).", "Our DFT code, r²SCAN single point, 2 runs (9 atoms): 9 s (45 k-points) and 16 s (96 k-points, spin-polarised) on 4 vCPUs (Intel Xeon).", "Our DFT code, r²SCAN relaxation, 2 runs (9 atoms): 16 s (360 k-points, 2 steps) and 18 s (96 k-points, 6 steps) on 4 vCPUs (Intel Xeon).", "Our DFT code, r²SCAN single point with band energies, 3 runs (9 atoms, 96 k-points): from 10 s (bands at 25 k-points) to 13 s (bands at 54 k-points) on 4 vCPUs (Intel Xeon), summing to 34 s.", "Our DFT code, r²SCAN+SOC single point with band energies (9 atoms, 45 k-points, bands at 7 k-points): 20 s on 4 vCPUs (Intel Xeon).", "Our DFT code, r²SCAN+SOC single point with band energies (9 atoms, 45 k-points, with a search for the band edges over many further k-points): 22 s on 16 vCPUs (Intel Xeon).", "Together these used 14 vCPU-minutes."]}}